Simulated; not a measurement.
{"subject": "Diffusion of one B adatom on bare CoSi₂(111), ending in a Si–Co–Si trilayer", "series": ["Adatoms on bare CoSi₂(111), ending in a Si–Co–Si trilayer, in which the adatom changes", "B adatoms on bare faces of compounds and semiconductors, in which the substrate changes"], "substrate": "The cell has Co₂₇Si₅₄ and one adatom, in 11.26 × 11.26 Å at 120°, and is 23.1 Å high. The slab was cut from the bulk crystal, with 3 Si–Co–Si trilayers. The lowest is held at the bulk's places. Its lattice constants are r²SCAN+rVV10's. The clean slab was relaxed in each semilocal method, also from one random shake, which found nothing lower by over 0.02 eV.", "method": {"r²SCAN+rVV10": "Plane-wave PAW in the DFT code, with a cutoff of 510 eV (the middle of a smooth one), 3 × 3 k-points centred on Γ, Gaussian smearing of 0.15 eV extrapolated to zero, and a dipole correction. Sites and saddles were run without spin, unless a test of each found a lower magnetic state. Each site and saddle is converged to 0.03 eV/Å on DFT's own forces, and each saddle's DFT curvature along its path is negative or nearly zero, unless a doubt says otherwise. Forces had an SCF tolerance of 1e-6 eV an atom, which is looser than the default. Each energy had the default, and the program's search for lower electronic states.", "rev-vdW-DF2": "Converged in the same way in the same cell, with a cutoff of 420 eV. Its points began at r²SCAN+rVV10's, and it had no search of its own for other sites or paths.", "RPBE": "Converged in the same way in the same cell, with a cutoff of 420 eV. Its points began at r²SCAN+rVV10's, and it had no search of its own for other sites or paths.", "search": "The learned potential PET-OMat-S v1.0.0, corrected to this case's 15 r²SCAN+rVV10 points, proposed the structures. From 7 unlike places it found 2 sites and traced 2 paths between sites. Exchange with the surface's atoms isn't covered. Every energy here is DFT's, but which sites a saddle joins, and the stability of each point in other directions, rest on that corrected potential.", "left_out": "The energies have no zero-point or thermal part, and no spin–orbit coupling. The cell is neutral, and the surface has no defects but those named."}, "known_errors": ["Against 87 measured barriers on flat faces, mostly of metals, r²SCAN+rVV10's median error is 26% (0.08 eV), more often too high than too low, which misses our mark of 20%. Between cases that share an adatom or a substrate and differ by over 0.1 eV, it has the right order in 169 of 186 pairs, with a mean error of 47% of the mean difference. The measurements have errors too, and those of different laboratories sometimes differ severalfold. Only 9 of them aren't on metals (Ge(001), Si(001), TiO2(110), graphene), and there the median error is 31% (0.09 eV), or 26% in PBEsol.", "Against 26 measured adsorption energies of metal atoms, nearly all on metals, r²SCAN+rVV10's median error is 26% (0.53 eV; always guessing the measured median gives 15%), and it binds too strongly in 21. That misses our mark of 10%.", "A harder search from other starts, begun on another potential, was made for 19 random cases of this sort (4 slower ones, on the less symmetric faces above all, had not ended, and may do worse). It changed 1 of 18 barriers by over 0.03 eV (+0.12 eV), and 3 more had a value in only one of the searches. Rearranged structures are only met by chance, and it met one over 0.1 eV below the usual search's lowest in 4 of those cases. In one its lowest site was 0.1 eV (3%) lower.", "Thicker or wider slabs of this sort weren't tried with an adatom."], "meanings": "An adsorption energy is from the clean slab and the free atom, and is negative where the atom binds. A barrier for hopping is the highest saddle on the lowest route that was found from the adatom's lowest site to a copy of it, less that site's energy. A structure counts as rearranged, and not as a site, if an atom of the slab has left its place, or if the adatom lies over 2 Å below where it would touch the slab from above (by covalent radii).", "energies_eV": {"barrier for hopping, in the easiest direction": {"r²SCAN+rVV10": 1.198, "rev-vdW-DF2": 1.084, "RPBE": 1.256}, "adsorption energy": {"r²SCAN+rVV10": -6.093, "rev-vdW-DF2": -5.8, "RPBE": -5.626}}, "agreement_between_methods": ["The barrier for hopping spans 0.172 eV among these 3 methods, or 15% of their mean size.", "The adsorption energy spans 0.467 eV among these 3 methods, or 8% of their mean size.", "They agree on the sign of each energy that more than one of them gives."], "rates_per_second": {"about": "At 25, 100, 250 and 400 °C, for crossing one copy of that saddle from the site that its barrier counts from, by transition-state theory with no tunnelling or recrossing. Every method takes r²SCAN+rVV10's prefactors, which treat the adatom alone, on a held slab, as a quantum harmonic oscillator. The prefactors haven't been checked against measurements, and an error of 0.1 eV in a barrier changes a rate 49-fold at 25 °C and 5.6-fold at 400 °C.", "hopping, in the easiest direction": {"prefactor": "6.0e12, 6.1e12, 6.2e12, 6.2e12 (from vibrations of 9.9, 9.9 and 17.5 THz at the site, and 15.8 and 17.4 THz across the saddle)", "r²SCAN+rVV10": "3.4e-8, 4.0e-4, 1.8e1, 6.7e3", "rev-vdW-DF2": "2.9e-6, 1.4e-2, 2.2e2, 4.8e4", "RPBE": "3.5e-9, 6.6e-5, 4.9e0, 2.5e3", "fastest_over_slowest": "8.1e2, 2.1e2, 45, 19"}}, "routes_in_r²SCAN+rVV10": {"barrier for hopping, in the easiest direction": "Routes of this height span the whole plane. On the corrected potential one of them has 2 moves, of 2.2 and 2.2 Å, and advances by (-1.9, -3.2) Å."}, "sites_and_saddles_in_r²SCAN+rVV10": {"lowest site": {"nearest_neighbours_A": "1 Si at 1.98, 3 Co at 2.18, 3 Si at 2.23", "height_over_the_clean_slab's_outermost_atom_A": 0.22, "most_displaced_atom_of_the_slab": "Si, by 0.28 Å", "adatom's_Bader_charge_e": -0.9, "adatom's_Hirshfeld_moment_muB": 0.0, "change_in_the_work_function_eV": -0.16, "atoms_around_the_adatom_A": "B 0.00 0.00 0.00; Si 0.00 0.00 -1.98; Co 0.00 2.03 -0.81; Co -1.75 -1.01 -0.81; Co 1.76 -1.01 -0.81; Si 1.93 1.11 -0.08; Si -1.93 1.11 -0.08; Si 0.00 -2.23 -0.08; Si 1.89 -1.09 -3.19; Si 0.00 2.19 -3.19; Si -1.89 -1.09 -3.19; Si -1.86 3.23 -1.67; Si -3.72 -0.01 -1.67; Si 1.85 3.23 -1.67; Si 3.72 -0.01 -1.67; Si -1.87 -3.22 -1.67; Si 1.87 -3.22 -1.67; Co 0.00 0.00 -4.08"}, "saddle of the hop": {"energy_over_the_lowest_site_eV": 1.198, "nearest_neighbours_A": "1 Co at 1.85", "height_over_the_clean_slab's_outermost_atom_A": 0.64, "most_displaced_atom_of_the_slab": "Co, by 0.53 Å", "adatom's_Bader_charge_e": -0.84, "adatom's_Hirshfeld_moment_muB": 0.0, "change_in_the_work_function_eV": -0.03, "adatom's_rough_share_of_the_motion_along_the_path": 0.53, "atoms_around_the_adatom_A": "B 0.00 0.00 0.00; Co 0.38 -0.22 -1.79; Si 0.24 1.96 -0.59; Si -1.58 -1.19 -0.59; Si 2.12 -1.22 -0.58; Si -1.63 0.94 -2.17; Si 2.21 1.03 -2.10; Si 0.21 -2.43 -2.10; Co -3.47 -0.13 -1.34; Co -1.62 3.07 -1.34; Co 2.07 3.12 -1.29; Co -1.66 -3.35 -1.28; Si 0.10 -0.06 -3.98; Si -3.55 2.05 -0.69; Co 3.97 -0.12 -1.27; Co 2.09 -3.38 -1.27"}, "other site 1": {"energy_over_the_lowest_site_eV": 1.026, "nearest_neighbours_A": "3 Si at 2.05, 1 Co at 2.08", "height_over_the_clean_slab's_outermost_atom_A": 0.51, "most_displaced_atom_of_the_slab": "Co, by 0.90 Å", "adatom's_Bader_charge_e": -1.28, "adatom's_Hirshfeld_moment_muB": 0.0, "change_in_the_work_function_eV": -0.06, "atoms_around_the_adatom_A": "B 0.00 0.00 0.00; Si 1.72 -0.99 -0.50; Si 0.00 1.99 -0.50; Si -1.72 -1.00 -0.50; Co -0.01 0.00 -2.08; Si -1.97 1.14 -1.97; Si 1.96 1.13 -1.98; Si 0.00 -2.27 -1.97; Co -1.86 -3.21 -1.19; Co -3.71 -0.01 -1.18; Co 1.85 3.22 -1.19; Co -1.84 3.22 -1.19; Co 3.71 -0.01 -1.19; Co 1.87 -3.21 -1.19"}}, "clean_surface": {"work_function_eV": {"r²SCAN+rVV10": 5.36, "rev-vdW-DF2": 5.28, "RPBE": 5.04}}, "free_atom": {"moment_muB": {"r²SCAN+rVV10": 1.0, "rev-vdW-DF2": 1.0, "RPBE": 1.0}}, "notes_on_the_results": {"doubts": ["At the lowest site the atom lies within the top layers, with six or more of their atoms around it, so it is no ordinary adatom."]}, "run_times": ["r²SCAN+rVV10 relaxation of a clean slab (81 atoms): 831 s on 16 vCPUs (AMD EPYC).", "search for sites and paths on the learned potential PET-OMat-S v1.0.0 (82 atoms): 106 s on 8 vCPUs (AMD EPYC).", "r²SCAN+rVV10 single points that steer the search in the DFT code, 2 runs (82 atoms): 12 to 20 s each on one H100.", "search for sites and paths on the learned potential PET-OMat-S v1.0.0, corrected to the DFT points so far, 2 runs (82 atoms): 135 to 151 s each on 8 vCPUs (AMD EPYC, Intel Xeon).", "r²SCAN+rVV10 points that settle a minimum, and its search for lower states, in the DFT code, 2 runs (82 atoms): 39 to 44 s each on one H100.", "r²SCAN+rVV10 points that settle a saddle, and its search for lower states, in the DFT code (82 atoms): 44 s on one H100.", "r²SCAN+rVV10 single point of a clean slab, with the search for lower states, in the DFT code (81 atoms): 349 s on 16 vCPUs (AMD EPYC).", "r²SCAN+rVV10 states of a free atom in the DFT code (1 atoms): 610 s on 8 vCPUs (Intel Xeon).", "r²SCAN+rVV10 single points for the adatom's vibrations in the DFT code, 2 runs (82 atoms): 26 to 34 s each on one H100.", "rev-vdW-DF2 relaxation of a clean slab, 2 runs (81 atoms): 42 to 301 s each on 16 vCPUs (AMD EPYC).", "rev-vdW-DF2 single point of a clean slab, with the search for lower states, in the DFT code (81 atoms): 312 s on 16 vCPUs (AMD EPYC).", "rev-vdW-DF2 states of a free atom in the DFT code (1 atoms): 83 s on 8 vCPUs (AMD EPYC).", "rev-vdW-DF2 points that settle a minimum, and its search for lower states, in the DFT code (82 atoms): 29 s on one H100.", "rev-vdW-DF2 points that settle a saddle, and its search for lower states, in the DFT code (82 atoms): 57 s on one H100.", "RPBE relaxation of a clean slab, 2 runs (81 atoms): 31 to 265 s each on 16 vCPUs (AMD EPYC, Intel Xeon).", "RPBE single point of a clean slab, with the search for lower states, in the DFT code (81 atoms): 216 s on 16 vCPUs (AMD EPYC).", "RPBE states of a free atom in the DFT code (1 atoms): 189 s on 8 vCPUs (Intel Xeon).", "RPBE points that settle a minimum, and its search for lower states, in the DFT code (82 atoms): 31 s on one H100.", "RPBE points that settle a saddle, and its search for lower states, in the DFT code (82 atoms): 43 s on one H100."]}